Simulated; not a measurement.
{"formula": "Mn2Pd5Ga", "space_group": "Pbam", "property": "relaxed structure and formation energy", "method": {"name": "r²SCAN", "program": "dft", "known_error": "On magnetic metals in our tests, it missed measured formation enthalpies by 0.08 eV per atom and volumes by 2% on average. Its competing phases and elements may have used any of our builds. Put on one zero, their energies agreed within 0.13 meV per atom in nine of ten, but about one magnetic run in fifty ended in another state."}, "notes": ["A learned potential took the relaxation's first steps, and DFT finished it. No distortion of lower symmetry was looked for, except any that an order of spins or orbitals brings, so the crystal may be unstable against one.", "The hull is built from a list of measured and predicted phases of these elements, in the same method. Most of those were relaxed by a learned potential and then loosely by DFT, which in a few left the potential's cell as it was.", "In our tests the cohesive energies of 22 transition metals missed by 0.4 eV per atom on average, and a compound carries its elements' errors in proportion.", "The states at the Fermi level are averaged over about 0.1 eV.", "A label such as Pd1 counts that element's sites, in the structure's order.", "Our list of phases has no other structure of this formula, so none was compared.", "r²SCAN can give a metal moments that are too large, or that the real one lacks, and can choose the wrong order."], "structure": {"cell": {"a": 5.438, "b": 10.663, "c": 4.058}, "sites": [["Mn", "4g", 0.1846, 0.1383, 0], ["Pd", "2b", 0, 0, 0.5], ["Pd", "4g", 0.1925, 0.3912, 0], ["Pd", "4h", 0.0686, 0.741, 0.5], ["Ga", "2d", 0, 0.5, 0.5]], "relaxed_in": "r²SCAN", "before_relaxation": {"source": "a calculated one from the Alexandria database", "space_group": "Pbam", "cell": {"a": 5.471, "b": 10.73, "c": 4.084}, "sites": [["Mn", "4g", 0.1876, 0.1385, 0], ["Pd", "2b", 0, 0, 0.5], ["Pd", "4g", 0.1955, 0.3907, 0], ["Pd", "4h", 0.0656, 0.7415, 0.5], ["Ga", "2d", 0, 0.5, 0.5]]}}, "values": {"formation_energy_eV_per_atom": -0.572, "energy_above_hull_meV_per_atom": 0, "cohesive_energy_eV_per_atom": 4.3, "band_gap_eV": 0.0, "states_at_fermi_level_per_eV_per_atom": 0.23, "unenhanced_sommerfeld_coefficient_mJ_per_K2_per_mol_of_atoms": 0.55, "density_g_per_cm3": 10.04, "volume_Å3_per_atom": 14.71, "magnetic_order": "ferromagnetic", "kind_of_order_is_decided_in_this_method": true, "net_moment_μB_per_formula_unit": 9.33, "dimensions_of_bonding": 3, "is_polar": false, "nearest_neighbours_Å": {"Pd–Ga": 2.56, "Mn–Pd": 2.67}, "neighbours": {"Mn": "10 Pd at 2.67 to 2.78 Å and 2 Ga at 3.04 Å [cuboctahedron]", "Pd1": "4 Mn at 2.70 Å, 2 Ga at 2.72 Å and 6 Pd (2 at 2.79 and 4 at 2.87 Å) [cuboctahedron]", "Pd2": "2 Ga at 2.56 Å, 4 Mn at 2.69 to 2.78 Å and 6 Pd (2 at 2.85, 2 at 2.87 and 2 at 2.89 Å)", "Pd3": "1 Ga at 2.60 Å, 4 Mn (2 at 2.67 and 2 at 2.77 Å) and 7 Pd at 2.73 to 2.89 Å [cuboctahedron]", "Ga": "8 Pd (4 at 2.56, 2 at 2.60 and 2 at 2.72 Å) and 4 Mn at 3.04 Å [distorted cuboctahedron]"}, "shortest_distances_of_other_pairs_Å": {"Mn–Mn": 3.57}, "lowest_mixture_of_other_formulas": [{"formula": "Mn7Pd9", "space_group": "I4/mmm", "share_of_atoms": 0.4, "formation_energy_eV_per_atom": -0.521, "structure_is_from": "the Materials Project"}, {"formula": "Pd2Ga", "space_group": "Pnma", "share_of_atoms": 0.375, "formation_energy_eV_per_atom": -0.645, "structure_is_from": "the Materials Project"}, {"formula": "MnPd2", "space_group": "Pnma", "share_of_atoms": 0.225, "formation_energy_eV_per_atom": -0.454, "structure_is_from": "the Materials Project"}], "energy_above_that_mixture_meV_per_atom": -20}, "notes_on_the_results": {"notes": ["The formation energy is relative to antiferromagnetic δ-Mn (lower in r²SCAN than its usual form), fcc Pd (ferromagnetic in r²SCAN, unlike the real metal; the moments lower that metal by about 10 meV per Pd atom) and α-Ga.", "The relaxed crystal is itself among the listed phases, one from Alexandria.", "Its electrons could fill whole bands, but these overlap the next by at least 1.39 eV."]}, "run_times": {"relaxation_and_ground_state": ["The learned potential PET-OMat, first guess at the structure, which DFT may not use (16 atoms): 7 s on 4 vCPUs (AMD EPYC).", "r²SCAN single point (16 atoms, 48 k-points, spin-polarised): 34 s on 4 vCPUs (Intel Xeon).", "r²SCAN single point, 17 runs (spin-polarised): from 10 s (16 atoms, 192 k-points, light settings) to 1.8 min (32 atoms, 96 k-points, light settings) on 16 vCPUs, summing to 11 min.", "r²SCAN relaxation, 4 runs (spin-polarised): from 28 s (16 atoms, 378 k-points, 4 steps) to 71 s (32 atoms, 180 k-points, 5 steps) on 16 vCPUs, summing to 3.5 min.", "r²SCAN single point with band energies (16 atoms, 360 k-points, bands at 183 k-points, spin-polarised): 1.8 min on 16 vCPUs (Intel Xeon).", "Together these used 4.3 vCPU-hours."]}}